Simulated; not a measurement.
{"formula": "C14H10BrN3O3", "space_group": "P1", "property": "relaxed structure and formation energy", "method": {"name": "r²SCAN+rVV10", "program": "dft", "known_error": "On molecular and organic crystals with hydrogen in our tests, none with a Hubbard U, it put 14 formation energies 0.1 eV per atom below their measured enthalpies, and made volumes 5% too small, on average. Its competing phases and elements may have used any of our builds. Put on one zero, their energies agreed within 0.13 meV per atom in nine of ten, but about one magnetic run in fifty ended in another state."}, "notes": ["The hull is built from a list of measured and predicted phases of these elements, in the same method. Most of those were relaxed by a learned potential and then loosely by DFT, which in a few left the potential's cell as it was.", "The formation energy leaves out zero-point energy, which matters with so much hydrogen, and in our tests those of compounds rich in N–H bonds lay 0.06 to 0.19 eV per atom below their measured enthalpies.", "The cohesive energy is relative to free atoms, and not to free molecules.", "An organic compound can lie far above the hull and still keep, since its bonds change only over high barriers.", "The groups are judged by their atoms' distances, and leave out bonds to metals.", "A label such as C1 counts that element's sites, in the structure's order.", "The formation energy is relative to graphite, H₂ molecules, O₂ molecules, N₂ molecules and solid Br₂.", "Our list of phases has no other structure of this formula, so none was compared.", "In a crystal of molecules, the gap in r²SCAN+rVV10 was typically 35 to 45% narrower than by G₀W₀ in our tests."], "values": {"formation_energy_eV_per_atom": -0.046, "energy_above_hull_meV_per_atom": 401, "cohesive_energy_eV_per_atom": 5.07, "band_gap_eV": 2.25, "gap_is_direct": false, "least_direct_gap_eV": 2.41, "density_g_per_cm3": 1.78, "volume_Å3_per_atom": 10.49, "magnetic_order": "none", "covalent_groups_of_non_metals_per_formula_unit": {"C14H10BrN3O3": 1}, "dimensions_of_bonding": 0, "is_polar": true, "nearest_neighbours_Å": {"H–N": 1.03, "C–H": 1.08, "C–O": 1.23, "O–N": 1.23, "C–N": 1.29, "C–C": 1.38, "C–Br": 1.89}, "neighbours": {"C1, C3, C4, C5, C6, C7, C11 and C14": "1 H at 1.08 Å and 2 C at 1.38 to 1.40 Å (C–C–C 118 to 122°)", "C2": "1 O at 1.23 Å, 1 N at 1.36 Å and 1 C at 1.48 Å", "C8": "2 C at 1.39 Å (122° apart) and 1 Br at 1.89 Å", "C9": "2 C at 1.39 and 1.41 Å and 1 N at 1.46 Å", "C10": "1 H at 1.09 Å, 1 N at 1.29 Å and 1 C at 1.46 Å (N–C–C 119°)", "C12 and C13": "3 C at 1.40 to 1.48 Å", "H1, H2, H3, H4, H5, H6, H7, H9 and H10": "1 C at 1.08 to 1.09 Å", "H8": "1 N at 1.03 Å, facing 1 O at 1.75 Å (N–H···O 170°)", "O1": "1 C at 1.23 Å", "O2 and O3": "1 N at 1.23 Å", "N1": "2 O at 1.23 Å (123° apart) and 1 C at 1.46 Å", "N2": "1 H at 1.03 Å, 1 N at 1.36 Å and 1 C at 1.36 Å (N–N–C 120°)", "N3": "1 C at 1.29 Å and 1 N at 1.36 Å (C–N–N 115°)", "Br": "1 C at 1.89 Å"}, "lowest_mixture_of_other_formulas": [{"formula": "C", "share_of_atoms": 0.415}, {"formula": "NH4HCO3", "space_group": "Pccn", "share_of_atoms": 0.242, "formation_energy_eV_per_atom": -0.965, "structure_is_from": "the Materials Project"}, {"formula": "NH4Br", "space_group": "P-43m", "share_of_atoms": 0.194, "formation_energy_eV_per_atom": -0.6, "structure_is_from": "the Materials Project"}, {"formula": "NH4CH2O2N", "space_group": "Ibam", "share_of_atoms": 0.133, "formation_energy_eV_per_atom": -0.731, "structure_is_from": "the Materials Project"}, {"formula": "N2", "space_group": "P4_2/mnm", "share_of_atoms": 0.016, "formation_energy_eV_per_atom": -0.047, "structure_is_from": "the Materials Project"}], "energy_above_that_mixture_meV_per_atom": 401}, "measured": ["Measured at 298 K: a = 4.872 Å, b = 6.842 Å, c = 10.709 Å, α = 98.01°, β = 93.26° and γ = 97.41° (Zhang et al., Acta Crystallographica E, 2009; COD 2221024). The relaxed volume is 7.0% smaller. In the measured cell, the relaxed fractional coordinates put every atom but H within 0.11 Å of its measured place, and every H within 0.23 Å. A measured place of H is often rough, above all where it was found with X-rays, which hardly see H and put it too near the atom that it is bonded to.", "Measured: volume 11.27 Å³/atom (298 K, diffraction)."], "structure": {"cell": {"a": 4.822, "b": 6.566, "c": 10.397, "alpha": 94.95, "beta": 95.1, "gamma": 95.14}, "sites": [["C", "1a", 0, 0, 0], ["C", "1a", 0.0092, 0.2731, 0.1806], ["C", "1a", 0.0158, 0.2292, 0.6005], ["C", "1a", 0.0668, 0.9699, 0.4278], ["C", "1a", 0.1483, 0.1617, 0.4932], ["C", "1a", 0.5507, 0.7734, 0.0897], ["C", "1a", 0.6537, 0.9638, 0.1523], ["C", "1a", 0.6734, 0.701, 0.9812], ["C", "1a", 0.7262, 0.909, 0.5766], ["C", "1a", 0.7583, 0.6468, 0.3855], ["C", "1a", 0.8058, 0.1012, 0.6426], ["C", "1a", 0.8513, 0.8379, 0.4664], ["C", "1a", 0.8791, 0.078, 0.1087], ["C", "1a", 0.8962, 0.8118, 0.9346], ["H", "1a", 0.0781, 0.3801, 0.6506], ["H", "1a", 0.1614, 0.9191, 0.3414], ["H", "1a", 0.1773, 0.0878, 0.9675], ["H", "1a", 0.3123, 0.2617, 0.4596], ["H", "1a", 0.3805, 0.6817, 0.125], ["H", "1a", 0.5366, 0.591, 0.3743], ["H", "1a", 0.5612, 0.0211, 0.2378], ["H", "1a", 0.6211, 0.3507, 0.2286], ["H", "1a", 0.7032, 0.1467, 0.7272], ["H", "1a", 0.9909, 0.7519, 0.8503], ["O", "1a", 0.2609, 0.3272, 0.1827], ["O", "1a", 0.3764, 0.8586, 0.7121], ["O", "1a", 0.4741, 0.5968, 0.5894], ["N", "1a", 0.5103, 0.7798, 0.6294], ["N", "1a", 0.8338, 0.385, 0.246], ["N", "1a", 0.9394, 0.5544, 0.3251], ["Br", "1a", 0.5299, 0.4428, 0.8939]], "relaxed_in": "r²SCAN+rVV10", "before_relaxation": {"source": "a measured one from the Crystallography Open Database", "space_group": "P1", "cell": {"a": 4.872, "b": 6.842, "c": 10.709, "alpha": 98.01, "beta": 93.26, "gamma": 97.41}, "sites": [["C", "1a", 0, 0, 0], ["C", "1a", 0.0039, 0.2719, 0.1802], ["C", "1a", 0.0085, 0.2152, 0.5977], ["C", "1a", 0.0518, 0.9665, 0.4215], ["C", "1a", 0.1354, 0.1536, 0.4893], ["C", "1a", 0.5531, 0.7732, 0.0839], ["C", "1a", 0.6531, 0.9603, 0.1475], ["C", "1a", 0.6816, 0.7013, 0.978], ["C", "1a", 0.7232, 0.9012, 0.5706], ["C", "1a", 0.7516, 0.6417, 0.3787], ["C", "1a", 0.8061, 0.0881, 0.6383], ["C", "1a", 0.843, 0.8346, 0.4601], ["C", "1a", 0.8773, 0.0759, 0.1073], ["C", "1a", 0.8985, 0.8136, 0.9351], ["H", "1a", 0.0614, 0.3424, 0.6424], ["H", "1a", 0.1371, 0.9277, 0.3483], ["H", "1a", 0.1509, 0.0751, 0.972], ["H", "1a", 0.2771, 0.2385, 0.4622], ["H", "1a", 0.4028, 0.6968, 0.1114], ["H", "1a", 0.566, 0.5855, 0.3704], ["H", "1a", 0.5689, 0.0101, 0.2187], ["H", "1a", 0.6539, 0.3496, 0.2155], ["H", "1a", 0.7233, 0.1275, 0.7121], ["H", "1a", 0.9779, 0.7646, 0.8623], ["O", "1a", 0.2537, 0.3249, 0.1869], ["O", "1a", 0.3663, 0.8434, 0.7005], ["O", "1a", 0.4885, 0.592, 0.5856], ["N", "1a", 0.5084, 0.7693, 0.6222], ["N", "1a", 0.8284, 0.3805, 0.241], ["N", "1a", 0.9308, 0.5547, 0.3205], ["Br", "1a", 0.5451, 0.4426, 0.8919]]}}, "notes_on_the_results": {"notes": ["DFT reaches this structure both by itself and after a learned potential has taken the relaxation's first steps. No distortion of lower symmetry was looked for, except any that an order of spins or orbitals brings, so the crystal may be unstable against one.", "Its volume ends 7% smaller than in the measured structure from which it began. The calculation leaves out thermal and zero-point expansion.", "The strongest bonds, judged by their lengths, form separate C₁₄H₁₀O₃N₃Br groups, and the shortest contact between those is H–O at 1.75 Å. Between atoms other than H it is O–N at 2.77 Å.", "No moments survive from a start with parallel spins.", "The band gap is indirect, from Γ to the zone-boundary point k = (−0.5, 0.5, 0.5). The least direct gap lies at a point near k = (0.47, −0.17, 0.06). Here k is in the reciprocal axes of the conventional cell."]}, "run_times": {"relaxation_and_ground_state": ["The learned potential PET-MAD, first guess at the structure, which DFT may not use (31 atoms): 36 s on 4 vCPUs (AMD EPYC).", "r²SCAN+rVV10 single point, 2 runs (31 atoms, 30 k-points, spin-polarised): 13 to 14 s each on 16 vCPUs (AMD EPYC).", "r²SCAN+rVV10 relaxation, 5 runs (31 atoms): from 11 s (30 k-points, 2 steps) to 33 s (30 k-points, 14 steps) on 16 vCPUs (AMD EPYC), summing to 1.7 min.", "r²SCAN+rVV10 single point with band energies, 3 runs (31 atoms, 30 k-points): from 12 s (bands at 15 k-points) to 17 s (bands at 140 k-points) on 16 vCPUs (AMD EPYC), summing to 43 s.", "Together these used 48 vCPU-minutes."]}}